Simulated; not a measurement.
{"property": "core-level binding energies and their shifts (XPS)", "surface": "bare Cu(111)", "species": "SiCl4 (silicon tetrachloride), after a reaction on the surface. It is split into Cl3Si (bonded to the surface's Cu) and Cl (bonded to the surface's Cu). Within the adsorbate 1 Si–Cl bond opened.", "structure_from": "r²SCAN+rVV10 in our DFT code relaxed it, after a search with a learned potential. That search was for the whole adsorbate and met this product on the way, so other products may lie lower, and the barrier to it wasn't calculated. In that functional it lies at -1.48 eV from the clean slab and the free adsorbate.", "series": ["Core levels of the products of the adsorption of the chlorosilanes on bare Cu(111), changing the number of Cl", "Core levels of the products of the adsorption of the methylchlorosilanes on bare Cu(111), changing the number of Cl", "Core levels of the products of the adsorption of SiClx on bare Cu(111), changing the number of Cl", "Core levels of the products of the adsorption of the compounds SiX4 on bare Cu(111), changing the ligands", "Core levels of the products of the adsorption of the compounds MCl4 on bare Cu(111), changing the central atom M", "Core levels of the products of the adsorption of SiCl4 on the close-packed faces of bare metals, changing the metal", "Core levels of the products of the adsorption of SiCl4 on bare Cu, changing the face", "Core levels of the products of the adsorption of SiCl4 on the metals, nitrides and oxides that meet in selective deposition, changing the surface"], "slab": "The slab was cut from the bulk crystal, with 4 atomic layers. The lowest 2 are held at the bulk's places. Here its cell has 64 Cu, Si and 4 Cl in all, on 0.88 nm², which makes 1.14 of the added species per nm².", "definition": "A binding energy is the energy that takes one electron out of that atom's core shell, with the other electrons relaxed and the nuclei held, as in the main line of an X-ray photoelectron spectrum (XPS). It counts from the Fermi level. For a shift from a gas, the clean face's work function is added. A shift is this line less the other, so that a positive one is a higher binding energy. Its initial-state part is the change in the depth of the shell's Kohn–Sham level without a hole, and its final-state part is the rest, which is negative where the hole is better screened. Satellites, multiplets and vibrations are left out.", "method": "Plane-wave PAW DFT in VASP 6.6.1, in r²SCAN, RPBE and PBEsol, all on that one structure, with a cutoff of 450 eV, real-space projectors, Gaussian smearing of 0.15 eV, a shifted 4×4 mesh, and the Coulomb kernel cut off across the vacuum. The PAW files are Cu, Si_GW and Cl_GW. Each energy is the difference of two self-consistent total energies, with and without the hole (ΔSCF). The hole is spherical and has no spin, and the rest of the core is frozen. The runs have no spin. The electron goes to the Fermi level. Our own classical correction, for a charge and its mirror image with the calculated dipole, takes out the repulsion of the hole's periodic images. Charges are Bader's, from critic2, and count the hole's own. They're only a rough guide to a shift, since a hole makes its atom's basin swell, and the border between two atoms of one element moves easily. So a species' gain of Bader electrons overstates what the hole draws from the slab, most of all where its atom is bonded to the surface. A bond here is a distance within about 0.4 Å of the sum of two covalent radii.", "scale": "The calculation gives only differences, so each functional is made to match one measured line of each element, which no shift depends on: Si 2p3/2 at 107.1 eV in SiH4 gas (our estimate from the 107.3 eV that Ozaki et al., 2016 give for Si 2p, which we take for the doublet's centre); Cl 2p3/2 at 207.39 eV in HCl gas (as given by Beach, 1985); Cu 2p3/2 at 932.7 eV from the Fermi level in copper (as given by the X-Ray Data Booklet).", "known_errors": "Our lab check was on faces of metals, clean and with atoms or small molecules. r²SCAN missed 19 measured shifts of the substrate's own top atoms by 0.07 eV on average, or 20% of their mean size (RPBE by 0.06 eV and PBEsol by 0.06 eV), and by 0.1 at most, and had the right sign in 15 of the 15 of 0.2 eV or more. It missed 34 binding energies by 0.20 eV on average, or 0.05% (RPBE by 0.26 eV and PBEsol by 0.27 eV), and by 0.7 at most. In a change of those from one species or surface to another it missed by 0.29 eV, or 23% of the changes' mean size. That met our own marks. It had no case like this one, with such a species on this sort of substrate, so these values' errors may be larger. On the molecules by which we chose the PAW files, r²SCAN's shifts differed on average from those of all-electron PySCF, whose whole core relaxes, by 0.18 eV for Si (7%; 6 molecules; 0.11 eV in the final-state part alone), 0.09 eV for Cl (3%; 7 molecules; 0.03 eV in the final-state part alone) and 0.09 eV for Cu (16%; 3 molecules; 0.10 eV in the final-state part alone). In tests on Al, Cu or Ru, a line moved by 0.02 eV on average and 0.07 at most with the holes twice as far apart, at the same coverage (6 holes, in PBEsol); by 0.01 eV on average and 0.02 at most with a finer k-mesh (6 holes, in PBEsol); by 0.04 eV on average and 0.14 at most with a cutoff of 600 eV and exact projectors (6 holes, in r²SCAN). At the top of a tall species the holes' distance moved one by 0.11 eV. No thicker slab of a metal was tested. No shift of a surface species from a free molecule was checked against measurements, and such a one also has the error of the face's vacuum level. The lines are for this coverage, and include the field of the species in the other cells. In three PBEsol tests outside metals, a quarter of the coverage moved a line by 0.14 to 0.37 eV, or 14 to 27% of the species' change to the vacuum level. A line also depends on its structure: bonds 0.02 Å shorter moved one molecule's Hf 4f by 0.22 eV.", "substrate": {"about": "Its own lines are of a hole in a supercell of 64 atoms of the bulk crystal, at the slab's calculated lattice. The scales' crystals have lattices of their own, so even a pure metal's line can differ a little from the one that sets its scale.", "binding_energy_eV": {"Cu 2p3/2": {"r²SCAN": 932.8, "RPBE": 932.81, "PBEsol": 932.81}}, "clean_face's_work_function_eV": {"r²SCAN": 4.85, "RPBE": 4.61, "PBEsol": 4.92}, "work_function_with_the_species_in_r²SCAN_eV": 5.26}, "lines": [{"line": "Si 2p3/2", "atom": "Si1", "which_is": "Si in Cl3Si, bonded to 3 Cl, and to Cu of the surface", "atoms_like_it_with_itself": 1, "bond_lengths_ang": {"Cl": [2.07, 2.09, 2.13], "surface Cu": [2.22]}, "height_over_the_clean_face's_outermost_heavy_atom_ang": 2.1, "binding_energy_eV": {"r²SCAN": 101.47, "RPBE": 101.39, "PBEsol": 101.41}, "shifts": [{"from": "free SiCl4's Si bonded to 4 Cl", "eV": {"r²SCAN": -3.88, "RPBE": -3.91, "PBEsol": -3.66}, "initial-state_part_in_r²SCAN_eV": -1.05, "final-state_part_in_r²SCAN_eV": -2.83}], "in_r²SCAN": {"bader_charge_without_and_with_the_hole_e": [2.01, 1.34], "species'_gain_of_bader_electrons_with_the_hole": 0.95, "correction_for_the_hole's_images_already_included_eV": -0.02}}, {"line": "Cl 2p3/2", "atom": "Cl2", "which_is": "Cl, bonded to 3 Cu of the surface", "atoms_like_it_with_itself": 1, "bond_lengths_ang": {"surface Cu": [2.35, 2.35, 2.37]}, "height_over_the_clean_face's_outermost_heavy_atom_ang": 1.9, "binding_energy_eV": {"r²SCAN": 198.32, "RPBE": 198.38, "PBEsol": 198.39}, "shifts": [{"from": "free SiCl4's Cl bonded to Si", "eV": {"r²SCAN": -3.55, "RPBE": -3.62, "PBEsol": -3.38}, "initial-state_part_in_r²SCAN_eV": -0.25, "final-state_part_in_r²SCAN_eV": -3.3}], "in_r²SCAN": {"bader_charge_without_and_with_the_hole_e": [-0.53, -0.02], "species'_gain_of_bader_electrons_with_the_hole": 0.56, "correction_for_the_hole's_images_already_included_eV": -0.01}}, {"line": "Cl 2p3/2", "atom": "Cl3", "which_is": "Cl in Cl3Si, bonded to Si, and to Cu of the surface", "atoms_like_it_with_itself": 1, "bond_lengths_ang": {"Si": [2.13], "surface Cu": [2.63]}, "height_over_the_clean_face's_outermost_heavy_atom_ang": 2.7, "binding_energy_eV": {"r²SCAN": 198.97, "RPBE": 198.96, "PBEsol": 198.93}, "shifts": [{"from": "free SiCl4's Cl bonded to Si", "eV": {"r²SCAN": -2.89, "RPBE": -3.03, "PBEsol": -2.84}, "initial-state_part_in_r²SCAN_eV": -0.15, "final-state_part_in_r²SCAN_eV": -2.74}], "in_r²SCAN": {"bader_charge_without_and_with_the_hole_e": [-0.72, -0.07], "species'_gain_of_bader_electrons_with_the_hole": 0.61, "correction_for_the_hole's_images_already_included_eV": -0.05}}, {"line": "Cl 2p3/2", "atom": "Cl4", "which_is": "Cl in Cl3Si, bonded to Si", "atoms_like_it_with_itself": 2, "bond_lengths_ang": {"Si": [2.07]}, "height_over_the_clean_face's_outermost_heavy_atom_ang": 3.3, "binding_energy_eV": {"r²SCAN": 199.01, "RPBE": 199.0, "PBEsol": 198.96}, "shifts": [{"from": "free SiCl4's Cl bonded to Si", "eV": {"r²SCAN": -2.86, "RPBE": -3.0, "PBEsol": -2.82}, "initial-state_part_in_r²SCAN_eV": -0.53, "final-state_part_in_r²SCAN_eV": -2.33}], "in_r²SCAN": {"bader_charge_without_and_with_the_hole_e": [-0.74, -0.05], "species'_gain_of_bader_electrons_with_the_hole": 0.63, "range_of_the_like_atoms'_initial-state_shifts_from_this_one_eV": [0.0, 0.13], "correction_for_the_hole's_images_already_included_eV": -0.09}}, {"line": "Cu 2p3/2", "atom": "Cu5", "which_is": "surface Cu bonded to 9 Cu, and to Cl of the species", "atoms_like_it_with_itself": 4, "bond_lengths_ang": {"Cu": "2.49 to 2.55", "species Cl": [2.63]}, "height_over_the_clean_face's_outermost_heavy_atom_ang": 0.1, "binding_energy_eV": {"r²SCAN": 932.55, "RPBE": 932.55, "PBEsol": 932.55}, "shifts": [{"from": "the substrate's own line", "eV": {"r²SCAN": -0.25, "RPBE": -0.26, "PBEsol": -0.26}, "initial-state_part_in_r²SCAN_eV": -0.36, "final-state_part_in_r²SCAN_eV": 0.11}], "in_r²SCAN": {"bader_charge_without_and_with_the_hole_e": [0.1, 0.61], "range_of_the_like_atoms'_initial-state_shifts_from_this_one_eV": [-0.02, 0.06], "correction_for_the_hole's_images_already_included_eV": 0.0}}, {"line": "Cu 2p3/2", "atom": "Cu6", "which_is": "surface Cu bonded to 9 Cu, and to Si of the species", "atoms_like_it_with_itself": 1, "bond_lengths_ang": {"Cu": "2.46 to 2.54", "species Si": [2.22]}, "height_over_the_clean_face's_outermost_heavy_atom_ang": 0.0, "binding_energy_eV": {"r²SCAN": 933.28, "RPBE": 933.27, "PBEsol": 933.27}, "shifts": [{"from": "the substrate's own line", "eV": {"r²SCAN": 0.47, "RPBE": 0.46, "PBEsol": 0.46}, "initial-state_part_in_r²SCAN_eV": 0.69, "final-state_part_in_r²SCAN_eV": -0.22}], "in_r²SCAN": {"bader_charge_without_and_with_the_hole_e": [-0.21, 0.33], "correction_for_the_hole's_images_already_included_eV": 0.0}}], "agreement_of_the_functionals": {"shifts_whose_sign_they_agree_on": 6, "shifts_whose_sign_they_disagree_on": 0, "their_mean_span": "0.15 eV, or 6% of the shifts' mean size"}, "clean_face's_top_atoms'_binding_energies_in_r²SCAN_eV": ["Cu bonded to 9 Cu, 0.0 Å deep: 932.48", "Cu bonded to 12 Cu, 2.0 Å deep: 932.77"], "structure": {"about": "In Å, with z along the outward normal. The atoms with lines are numbered, and the rest of the species and the slab's nearest atoms follow.", "cell_ang": [[10.07, 0.0, 0.0], [-5.035, 8.721, 0.0], [0.0, 0.0, 20.0]], "atoms": ["Si1 0.00 0.00 0.00", "Cl2 -1.60 3.89 -0.29", "Cl3 0.98 -1.81 0.55", "Cl4 -1.69 -0.01 1.19", "Cu5 0.93 -1.95 -2.08", "Cu6 -0.33 0.22 -2.19", "Cl 1.23 1.47 0.83", "Cu -0.28 4.62 -2.10", "Cu -2.88 4.60 -2.13", "Cu -1.59 2.37 -2.10", "Cu -1.58 0.97 -4.17", "Cu -0.31 -1.24 -4.19", "Cu 0.94 0.96 -4.20", "Cu 0.95 -3.40 -4.14", "Cu -1.60 -1.96 -2.17", "Cu -2.86 0.22 -2.15", "Cu 2.18 -1.23 -4.17", "Cu 0.97 2.41 -2.16", "Cu 3.47 -1.92 -2.19", "Cu 2.21 0.24 -2.17", "Cu -0.35 -4.14 -2.17", "Cu -4.13 2.39 -2.18", "Cu -0.32 3.13 -4.16", "Cu -2.83 -1.23 -4.19", "Cu -1.58 -3.40 -4.20"]}, "run_times": ["the ground state of a slab in VASP, in PBEsol and then RPBE and then r²SCAN (69 atoms): 1,484 s on 16 vCPUs (AMD EPYC).", "a core hole of a slab in VASP, in PBEsol and then RPBE and then r²SCAN, 6 runs (69 atoms): 1,397 to 2,018 s each on 16 vCPUs (AMD EPYC, Intel Xeon)."]}